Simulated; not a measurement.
{"formula": "Mn5Co6Al", "space_group": "Cmmm", "property": "orbital make-up of the electronic states", "method": {"name": "r²SCAN, with Löwdin's projections of the states", "program": "our DFT code", "known_error": "In our tests on 61 crystals, our DFT code and VASP agreed within 0.05 eV on a centre and 1 point on a share nine times in ten, but another choice of orbitals often changes a share by 10 to 60% of itself, and typically moves a centre by 0.1 eV, or by 0.3 for an early metal's d and 0.7 for a metal's p."}, "notes": ["Our DFT code projects the states on free atoms' orbitals, made orthogonal by Löwdin's method, and our own script averages over energy, so counts and shares are approximate.", "A shell's centre is the mean energy of the middle 80% of its filled states, over all its element's atoms, and its marks are the means around their 10% and 90% points. Its count includes its share of the bonds, so a formally empty shell has one too.", "Energies are from the Fermi level, and states are counted down to −12 eV, or −17 for Al 3p. A shell may have gaps between its marks, so its centre is a mean and needn't be a level. Weight in a distant band can pull a mark far out, and the centre too.", "Densities of states are of both spins, and are converged to about 5%, except beside narrow peaks and in dips. Those at the Fermi level are averaged over about 0.1 eV, so beside a steep edge they take in its tail.", "The rest of the states lies in shells that aren't named, such as most elements' outer s, or in no orbital, as between the atoms. Most metals' empty p shells aren't projected on, so their neighbours' counts and shares take in part of that weight.", "The remaining notes are on the crystal's structure and ground state.", "r²SCAN puts the magnetic metals Cr, Fe and Co too low in energy beside many of their compounds, so one that has been made can seem unstable, most of all where that element is among its competing phases.", "r²SCAN can give a metal moments that are too large, or that the real one lacks, and can choose the wrong order."], "structure": {"cell": {"a": 4.005, "b": 12.028, "c": 5.683}, "sites": [["Mn", "2a", 0, 0, 0], ["Mn", "4i", 0, 0.3335, 0], ["Mn", "4j", 0, 0.3354, 0.5], ["Co", "4l", 0, 0.5, 0.244], ["Co", "8n", 0, 0.1682, 0.2484], ["Al", "2d", 0, 0, 0.5]], "relaxed_in": "r²SCAN", "starting_structure": "a calculated one from the Alexandria database"}, "values": {"filled_shells": {"Mn 3d": {"electrons_per_atom": 5.8, "centre_eV": -2.13, "lower_mark_eV": -4.2, "upper_mark_eV": -0.6}, "Co 3d": {"electrons_per_atom": 7.9, "centre_eV": -1.8, "lower_mark_eV": -3.7, "upper_mark_eV": -0.6}, "Al 3p": {"electrons_per_atom": 2.7, "centre_eV": -3.54, "lower_mark_eV": -6.1, "upper_mark_eV": -0.8}}, "states_at_the_fermi_level_per_eV_per_atom": 0.58, "mean_states_per_eV_per_atom_in_ranges_from_the_fermi_level": {"−1.5 to 0 eV": 2.07, "−0.3 to 0 eV": 0.76, "0 to 0.3 eV": 0.53, "0 to 1.5 eV": 0.29}, "shares_at_the_fermi_level_percent": {"Co 3d": 48, "Mn 3d": 41, "Al 3p": 2, "the rest": 9}, "states_at_the_fermi_level_per_eV_per_atom_of_its_element": {"Mn 3d": 0.57, "Co 3d": 0.55, "Al 3p": 0.15}}, "ground_state": {"method": "r²SCAN", "program": "our DFT code", "energy_above_hull_meV_per_atom": 50, "magnetic_order": "ferromagnetic"}, "notes_on_the_results": {"notes": ["Within 1.5 eV of the Fermi level the density of states, per eV and atom and averaged over about 0.1 eV, is highest (3.62) at −1.05 eV. It stays above half of that from −1.48 to −0.68 eV. Within 1.5 eV of the Fermi level it is lowest (0.17) at +0.95 eV."]}, "run_times": {"this_property": ["Our DFT code, r²SCAN single point with density of states (12 atoms, 486 k-points, 3,468-point k-mesh for the density of states, spin-polarised): 94 s on 16 vCPUs (AMD EPYC)."]}}